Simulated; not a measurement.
{"formula": "LaPtAlGe2", "space_group": "I4mm", "property": "optical response and colour of a metal", "method": {"name": "r²SCAN", "program": "dft", "known_error": "In our tests on 21 metals, its reflectance near 633 nm missed the measured one by 4 percentage points in the median, but by 19 to 28 in copper, TiN and AuAl₂, and in an earlier test by 38 in VN."}, "notes": ["The spectrum is that of independent particles, without local fields or spin–orbit coupling. The free electrons' damping isn't calculated, but taken as 0.1 eV. The transitions between bands are smeared by 0.1 eV, and their lifetimes, which would smooth peaks and dips, are left out.", "A reflectance is a flat surface's at normal incidence, and the colour is that of its mirror reflection in daylight. They and ε are means over polarisations. The film is free-standing and has that mean ε, and the sunlight is AM1.5G. The sphere is far smaller than the wavelength, and a value for a range is a mean over photon energy. The dip is the lowest clear local minimum from 390 to 750 nm, and its place is only rough.", "r²SCAN misplaces the f levels of La, so the transitions from or to them are unreliable.", "The lowest plasmon is taken as the first energy at which ε₁ rises through zero with an ε₂ under 2, or under 5 if that zero is sharp. The strongest peak of energy loss can lie far higher. Over 8 eV ε₁ often grazes zero, so the plasmon can be many eV wide, and another zero could have counted. Its energy hasn't been tested against measurement."], "values": {"unscreened_plasma_energy_of_free_electrons_eV": 5.01, "least_unscreened_plasma_energy_over_polarisations_eV": 4.09, "polarisation_of_plasmon_and_onset": "across c", "lowest_plasmon_eV": 15.07, "interband_onset_eV": null, "reflectance_percent": {"450 nm": 50, "550 nm": 56, "633 nm": 59, "650 nm": 60}, "permittivity_at_633_nm": {"ε1": -3.0, "ε2": 23}, "dip_in_reflectance": {"wavelength_nm": 460, "reflectance_percent": 49}, "interband_ε2": {"0.5 eV": 46, "0.75 eV": 22, "1 eV": 13, "1.25 eV": 20, "1.5 eV": 33, "2 eV": 21, "3 eV": 16, "5 eV": 7.7}, "plasmonic_quality_−ε1/ε2_at_633_nm": 0.13, "colour_CIELAB": {"L*": 79, "a*": 1, "b*": 6, "C*": 6}, "sunlight_absorbed_by_an_opaque_piece_percent": 42, "daylight_through_a_10_nm_film_percent": 23, "width_of_hyperbolic_range_eV": 0.0, "absorption_of_a_small_sphere_in_water_um2_per_um3": {"400 to 700 nm": 14, "700 to 1350 nm": 4.9}, "mean_interband_ε2_from_800_to_2500_nm": 24}, "structure": {"cell": {"a": 4.5, "c": 9.953}, "sites": [["La", "2a", 0, 0, 0], ["Pt", "2a", 0, 0, 0.3613], ["Al", "2a", 0, 0, 0.6046], ["Ge", "4b", 0, 0.5, 0.2459]], "relaxed_in": "r²SCAN", "starting_structure": "a calculated one from the Open Quantum Materials Database"}, "ground_state": {"method": "r²SCAN", "program": "dft", "energy_above_hull_meV_per_atom": 79, "magnetic_order": "none"}, "notes_on_the_results": {"notes": ["The free electrons' plasma energy is 5.01 eV (5.4 across c and 4.1 along c). The plasmon is given for light polarised across c, where the crystal conducts best. That polarisation's ε₁ first rises through zero at 1.10 eV, but with an ε₂ of 19 that is too damped to count as a plasmon. The lowest zero that is sharp, or has little loss, is the plasmon at 15.07 eV.", "Up to 8 eV, the mean ε₂ of the transitions between bands has a local peak of 33 at 1.6 eV. For light polarised across c, the ε₂ of the transitions between bands is already over 1 at 0.3 eV, the lowest energy that is looked at, so no onset is given. A clear window, in which it stays under 1 just above the plasmon, is looked for only where the plasmon lies under 5 eV.", "At 633 nm, by axis, ε is −8.2 + 24i across c and 7.5 + 21i along c. Depending on the polarisation, it reflects 64% across c and 50% along c, a contrast of 14 points.", "The absorption of a small sphere of it in water has no strong, clear peak between 0.5 and 5 eV, but rises to 67 μm² per μm³ by 5 eV. The sphere's plasmon needs ε₁ near −3.5 and a small ε₂.", "From 1.55 eV to 2.67 eV, ε₁ is negative for one polarisation and positive for another, and that is the widest of several such stretches. But to count as hyperbolic it has to be larger in size than ε₂ in both, and no such range is 0.05 eV wide. Within that stretch it comes nearest at 1.96 eV, where ε is −8.2 + 23i across c and 7.5 + 21i along c."]}, "run_times": {"this_property": ["r²SCAN single point with independent-particle optics (5 atoms, 600 k-points, 78 bands, k·p interpolation between the k-points): 39 s on 4 vCPUs (AMD EPYC)."]}}